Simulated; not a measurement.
{"formula": "Mg4HgS5", "space_group": "R3m", "property": "point defect", "of": {"defect": "interstitial H"}, "method": {"name": "r²SCAN supercell at one k-point, searched from several starting structures in PBEsol, corrected for its size, and set against HSE06's band edges", "program": "VASP 6.6.1, with our DFT code for the band edges and the permittivity, and pydefect 0.10.1 for the correction", "known_error": "Hydrogen's levels were 0.07 eV from measured ones on average in eight semiconductors; formation energies were 0.5 eV off for Schottky and Frenkel pairs, nearly all in halides, and a like calculation of neutral oxygen vacancies was 0.8 eV off."}, "notes": ["Charges from +1 to −1 were calculated, in a supercell of 70 atoms whose images lie 10.7 Å apart. There, at one mean-value k-point, away from Γ, VASP relaxed twelve defect structures with PBEsol, and then, with r²SCAN, the best at each charge that the defect held. A relaxation stops, often at its first step in the second functional, once it is predicted to gain under 4 meV more in the first or 8 meV in the second, and that gain is counted. One that runs out of steps may have up to 50 meV left. The size correction (after Kumagai and Oba) uses a static permittivity of 7.3 to 8.7 by axis.", "H₂ is taken as no richer than at 1000 K and 1 bar, and all else is at 0 K. Steam and hydrogen's other gaseous compounds are counted only as solids at 0 K, so in a crystal that hydrogen reduces easily the true formation energy is higher.", "Only its likeliest places were calculated, so a lower one may have been missed. Only the nearest neighbours are listed, so longer bonds may be left out.", "The remaining notes are on the crystal's structure and ground state.", "The gap in r²SCAN is typically 20 to 30% too narrow, by our tests."], "caution": "Some of these results are doubtful; see the notes after them.", "values": {"host_band_gap_eV": 2.28, "stable_charges": [1, -1], "transition_levels": [{"charges": "+1/-1", "above_valence_band_eV": 1.61, "below_conduction_band_eV": 0.67}], "formation_energy_with_fermi_level_at_valence_band_top_eV": {"+1": 0.07, "-1": 3.29}, "formation_energy_with_fermi_level_in_mid_gap_eV": 1.21, "growth_for_these_energies": {"favours_the_defect": "most", "chemical_potentials_from_elements_at_0_K_eV": {"H": -0.71}, "in_equilibrium_with": ["H₂ gas at 1000 K and 1 bar"]}}, "structure": {"cell": {"a": 4.044, "c": 49.432}, "sites": [["Mg", "3a", 0, 0, 0], ["Mg", "3a", 0, 0, 0.1969], ["Mg", "3a", 0, 0, 0.3988], ["Mg", "3a", 0, 0, 0.7978], ["Hg", "3a", 0, 0, 0.597], ["S", "3a", 0, 0, 0.1472], ["S", "3a", 0, 0, 0.3492], ["S", "3a", 0, 0, 0.5454], ["S", "3a", 0, 0, 0.7482], ["S", "3a", 0, 0, 0.9505]], "relaxed_in": "r²SCAN", "starting_structure": "a calculated one from the Alexandria database"}, "ground_state": {"method": "r²SCAN", "program": "our DFT code", "energy_above_hull_meV_per_atom": 38, "magnetic_order": "none"}, "notes_on_the_results": {"notes": ["Aligned by the mean electrostatic potential, HSE06's valence-band top lies 0.40 eV below r²SCAN's, and its conduction-band bottom 0.17 eV above r²SCAN's, whose gap is 1.72 eV with the supercell's settings. These values leave out spin–orbit coupling, which narrows the ground state's gap by 0.03 eV. Unless it is said below, a deep level stays put while those edges move, so its depth changes by that edge's shift.", "The level (+1/−1) takes more than one electron at once (negative U), and there the charge 0 lies 0.17 eV higher with its electron self-trapped (and its self-interaction taken out).", "At a charge of +1, it has 1 S at 1.36 Å. At a charge of −1, it has 4 Mg at 2.11 to 2.15 Å.", "The following capture's numbers are only for information, and aren't settled, since one of its two states is never stable. At a charge of 0 the defect can capture a hole from the valence-band top, which frees 1.79 eV. The atoms then move, by 10.8 amu^½ Å in mass-weighted distance, and give 0.89 eV to phonons, so the emission peaks at 0.90 eV. Of that relaxation, 0.15 eV is the correction for the cell's size, mostly for the ions' polarisation beyond it. The motion and its forces are only those within the cell. By the forces that set off that motion, the phonons' mean energy is 31 meV, and so the Huang–Rhys factor is 29. That makes the band 0.39 eV wide at half its height in the cold, and 0.53 eV at 300 K. The two states' parabolas cross 0.22 eV up, which is the classical barrier to capture without light. Any error in HSE06's gap passes into these energies. This capture is at the level (+1/0), 1.79 eV above the valence-band top and 0.50 eV below the conduction-band bottom. That isn't among the levels above, since the state at a charge of 0 misses being stable by 0.17 eV where it comes nearest. In that state the electron traps itself. 41% of its orbital is on one Hg, with 36% in all on three S nearby. The Hg's 3 bonds to S, of 2.46 Å, lengthen by between 0.17 and 0.22 Å. The Hg moves 0.73 Å relative to those neighbours.", "With the Fermi level at the valence-band top, the formation energy is 1.85 eV at a charge of 0. By these runs that charge is never stable."]}, "run_times": {"this_property": ["Our DFT code, r²SCAN single point (10 atoms, 49 k-points): 8 s on 4 vCPUs (AMD EPYC).", "Our DFT code, HSE06 single point (10 atoms, 49 k-points): 19 s on 16 vCPUs (Intel Xeon).", "Our DFT code, r²SCAN single point with band energies (10 atoms, 100 k-points, bands at 4 k-points): 6 s on 4 vCPUs (AMD EPYC).", "Our DFT code, r²SCAN DFPT Γ-point phonons, permittivity and Born charges with their ground state (10 atoms, 100 k-points, further k-points of its own for the field's response): 55 s on 16 vCPUs (AMD EPYC).", "pydefect, finite-size charge corrections, 20 runs: 1 to 7 s each on 4 vCPUs (AMD EPYC), summing to 59 s.", "Its runs, timed or not, include those on the perfect crystal, and any on an element, but not those behind its hull of competing phases."]}}